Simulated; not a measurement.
{"formula": "KCaHF2", "space_group": "P4/mmm", "property": "electric field gradients and quadrupole couplings", "method": {"name": "r²SCAN", "program": "dft", "known_error": "In our tests on 74 crystals, 83 quadrupole couplings of various elements lay typically 10% from the measured ones, and within 25% four times in five, though small ones can be far off."}, "notes": ["The gradients are for atoms at rest. Vzz is the tensor's principal value of largest size. A coupling is the size of eQVzz/h, for the isotope's tabulated quadrupole moment Q (Stone, IAEA, INDC(NDS)-0833, 2021).", "Our tests had no ²H.", "The remaining notes are on the crystal's structure and ground state.", "The gap in r²SCAN is typically 20 to 30% too narrow, by our tests."], "structure": {"cell": {"a": 4.423, "c": 4.41}, "sites": [["K", "1a", 0, 0, 0], ["Ca", "1d", 0.5, 0.5, 0.5], ["H", "1c", 0.5, 0.5, 0], ["F", "2e", 0, 0.5, 0.5]], "relaxed_in": "r²SCAN", "starting_structure": "a calculated one from the Alexandria database"}, "values": {"sites": {"K": {"Vzz_1e21_V_per_m2": 0.3, "asymmetry": 0.0, "Vzz_axis": "along c", "isotope": "39K", "quadrupole_coupling_size_MHz": 0.433, "highest_NQR_line_MHz": 0.216}, "Ca": {"Vzz_1e21_V_per_m2": 1.79, "asymmetry": 0.0, "isotope": "43Ca", "quadrupole_coupling_size_MHz": 1.76, "highest_NQR_line_MHz": 0.378}, "H": {"Vzz_1e21_V_per_m2": 0.48, "asymmetry": 0.0, "isotope": "2H", "quadrupole_coupling_size_MHz": 0.033, "highest_NQR_line_MHz": 0.025}, "F": {"Vzz_1e21_V_per_m2": 0.37, "asymmetry": 0.66}}}, "ground_state": {"method": "r²SCAN", "program": "dft", "energy_above_hull_meV_per_atom": 40, "magnetic_order": "none"}, "run_times": {"this_property": ["r²SCAN single point with electric field gradients (5 atoms, 432 k-points): 6 s on 4 vCPUs (Intel Xeon)."]}}